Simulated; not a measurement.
{"series": "The ions of M(C2H4)2, in the gas", "what_changes": "the central atom, M", "about": "These values are gathered from the members' own records, and the series may have further members that aren't given here. A pair of members is compared in the methods that have both. The methods disagree on it if two put it in opposite orders, each by more than any stated margin, and it's otherwise too close to tell if one is within that margin. Signs are counted likewise. A percentage is null where the mean size is within the margin. Agreement between methods doesn't show that they're right.", "quantities": [{"quantity": "the vertical ionisation energy, in eV", "methods_and_checks": ["Single points in PySCF, in a triple-zeta basis with diffuse functions (quadruple zeta for CCSD(T)), on ωB97X-D3(BJ) structures, with a shared spin–orbit shift and, unless the value is vertical, zero-point energy. A member may never have been made. The check that follows covers only the members that are marked as within it. On 24 measured vertical ionisation energies of transition metals' compounds (d⁰ and d¹⁰ halides and oxides, metallocenes and two carbonyls), ωB97M-V is off by a mean of 0.22 eV (2.3%), which passes the limit of 5% that was set beforehand, as do its trends."], "members": [{"member": "Co(C2H4)2", "note": "The double hybrid lies 0.87 eV outside the other functionals' range for this value. Either side may be wrong, as where one determinant describes a species badly. In ωB97M-V, Co(C2H4)2 is a mixture of spins (⟨S²⟩ is 0.93, against 0.75 for a pure doublet), and no energy is corrected for that.", "ωB97M-V": 6.11, "PBE0-D3(BJ)": 6.1, "r²SCAN-D4": 6.35, "B2GP-PLYP-D3(BJ)": 5.23, "CCSD(T)": 6.33}, {"member": "Rh(C2H4)2", "ωB97M-V": 7.05, "PBE0-D3(BJ)": 7.01, "r²SCAN-D4": 7.02, "B2GP-PLYP-D3(BJ)": 7.23, "CCSD(T)": 7.11}, {"member": "Ir(C2H4)2", "ωB97M-V": 7.42, "PBE0-D3(BJ)": 7.41, "r²SCAN-D4": 7.47, "B2GP-PLYP-D3(BJ)": 7.65, "CCSD(T)": 7.64}], "agreement": {"margin": 0.05, "all methods": {"on_each_member's_sign": {"agree": 3, "disagree": 0}, "on_each_pair's_order": {"agree": 3, "disagree": 0}}, "PBE0-D3(BJ) against ωB97M-V": {"on_each_member's_sign": {"agree": 3, "disagree": 0}, "on_each_pair's_order": {"agree": 3, "disagree": 0}, "mean_difference": -0.02, "mean_absolute_difference_as_percent_of_the_mean_size": 0.3, "mean_absolute_difference_in_changes_between_members_as_percent_of_their_mean_size": 2.3}, "r²SCAN-D4 against ωB97M-V": {"on_each_member's_sign": {"agree": 3, "disagree": 0}, "on_each_pair's_order": {"agree": 3, "disagree": 0}, "mean_difference": 0.0867, "mean_absolute_difference_as_percent_of_the_mean_size": 1.6, "mean_absolute_difference_in_changes_between_members_as_percent_of_their_mean_size": 20.6}, "B2GP-PLYP-D3(BJ) against ωB97M-V": {"on_each_member's_sign": {"agree": 3, "disagree": 0}, "on_each_pair's_order": {"agree": 3, "disagree": 0}, "mean_difference": -0.157, "mean_absolute_difference_as_percent_of_the_mean_size": 6.3, "mean_absolute_difference_in_changes_between_members_as_percent_of_their_mean_size": 84.7}, "CCSD(T) against ωB97M-V": {"on_each_member's_sign": {"agree": 3, "disagree": 0}, "on_each_pair's_order": {"agree": 3, "disagree": 0}, "mean_difference": 0.167, "mean_absolute_difference_as_percent_of_the_mean_size": 2.4, "mean_absolute_difference_in_changes_between_members_as_percent_of_their_mean_size": 12.2}}}, {"quantity": "the adiabatic ionisation energy, in eV", "methods_and_checks": ["Single points in PySCF, in a triple-zeta basis with diffuse functions (quadruple zeta for CCSD(T)), on ωB97X-D3(BJ) structures, with a shared spin–orbit shift and, unless the value is vertical, zero-point energy. A member may never have been made. Each ion has the lowest form that any start reached. Other isomers weren't searched for, and may lie lower. The check that follows covers only the members that are marked as within it. On 23 measured adiabatic ionisation energies of transition metals' compounds (small oxides, carbonyls, Cp compounds and three monofluorides), ωB97M-V is off by a mean of 0.22 eV (2.9%), which passes the limit of 5% that was set beforehand, as do its trends."], "members": [{"member": "Co(C2H4)2", "note": "The double hybrid lies 0.80 eV outside the other functionals' range for this value. Either side may be wrong, as where one determinant describes a species badly. In ωB97M-V, Co(C2H4)2 is a mixture of spins (⟨S²⟩ is 0.93, against 0.75 for a pure doublet), and no energy is corrected for that.", "ωB97M-V": 5.86, "PBE0-D3(BJ)": 5.93, "r²SCAN-D4": 6.3, "B2GP-PLYP-D3(BJ)": 5.06, "CCSD(T)": 6.2}, {"member": "Rh(C2H4)2", "note": "The methods disagree on the spin of Rh(C2H4)2⁺: the triplet is lower in ωB97M-V, by up to 0.07 eV. The relaxed Rh(C2H4)2⁺ is taken as the singlet in every method.", "ωB97M-V": 6.96, "PBE0-D3(BJ)": 6.88, "r²SCAN-D4": 6.79, "B2GP-PLYP-D3(BJ)": 6.85, "CCSD(T)": 6.77}, {"member": "Ir(C2H4)2", "note": "With the spin–orbit shift, which the relaxation lacks, the relaxed Ir(C2H4)2⁺ is 0.11 eV higher than at the neutral's structure, so it may not be the lowest form. The triplet of Ir(C2H4)2⁺ lies too close to its singlet to be sure of its spin.", "ωB97M-V": 7.59, "PBE0-D3(BJ)": 7.43, "r²SCAN-D4": 7.46, "B2GP-PLYP-D3(BJ)": 7.42, "CCSD(T)": 7.43}], "agreement": {"margin": 0.05, "all methods": {"on_each_member's_sign": {"agree": 3, "disagree": 0}, "on_each_pair's_order": {"agree": 3, "disagree": 0}}, "PBE0-D3(BJ) against ωB97M-V": {"on_each_member's_sign": {"agree": 3, "disagree": 0}, "on_each_pair's_order": {"agree": 3, "disagree": 0}, "mean_difference": -0.0567, "mean_absolute_difference_as_percent_of_the_mean_size": 1.5, "mean_absolute_difference_in_changes_between_members_as_percent_of_their_mean_size": 13.3}, "r²SCAN-D4 against ωB97M-V": {"on_each_member's_sign": {"agree": 3, "disagree": 0}, "on_each_pair's_order": {"agree": 3, "disagree": 0}, "mean_difference": 0.0467, "mean_absolute_difference_as_percent_of_the_mean_size": 3.6, "mean_absolute_difference_in_changes_between_members_as_percent_of_their_mean_size": 35.3}, "B2GP-PLYP-D3(BJ) against ωB97M-V": {"on_each_member's_sign": {"agree": 3, "disagree": 0}, "on_each_pair's_order": {"agree": 3, "disagree": 0}, "mean_difference": -0.36, "mean_absolute_difference_as_percent_of_the_mean_size": 5.3, "mean_absolute_difference_in_changes_between_members_as_percent_of_their_mean_size": 39.9}, "CCSD(T) against ωB97M-V": {"on_each_member's_sign": {"agree": 3, "disagree": 0}, "on_each_pair's_order": {"agree": 3, "disagree": 0}, "mean_difference": -0.00333, "mean_absolute_difference_as_percent_of_the_mean_size": 3.4, "mean_absolute_difference_in_changes_between_members_as_percent_of_their_mean_size": 30.6}}}, {"quantity": "the adiabatic electron affinity, in eV", "methods_and_checks": ["Single points in PySCF, in a triple-zeta basis with diffuse functions (quadruple zeta for CCSD(T)), on ωB97X-D3(BJ) structures, with a shared spin–orbit shift and, unless the value is vertical, zero-point energy. A member may never have been made. Each ion has the lowest form that any start reached. Other isomers weren't searched for, and may lie lower. The check that follows covers only the members that are marked as within it. On 36 measured adiabatic electron affinities of transition metals' compounds (mostly oxides and carbonyls, with only two halides), ωB97M-V is off by a mean of 0.20 eV (9.8%), which passes the limit of 12% that was set beforehand, as do its trends."], "members": [{"member": "Co(C2H4)2", "note": "In ωB97M-V, Co(C2H4)2 is a mixture of spins (⟨S²⟩ is 0.93, against 0.75 for a pure doublet), and no energy is corrected for that. In the reference determinant of B2GP-PLYP-D3(BJ), Co(C2H4)2⁻ is a mixture of spins (⟨S²⟩ is 2.34, against 2.00 for a pure triplet), which makes B2GP-PLYP-D3(BJ) less sure.", "ωB97M-V": 0.26, "PBE0-D3(BJ)": 0.38, "r²SCAN-D4": 0.36, "B2GP-PLYP-D3(BJ)": 0.74, "CCSD(T)": 0.33}, {"member": "Rh(C2H4)2", "note": "ωB97M-V is 0.38 eV from CCSD(T) for this value, so the main value is unsure. In B2GP-PLYP-D3(BJ) the vertical affinity is above the adiabatic one, by up to 0.15 eV in electronic energy, which a method's own lowest structures and states couldn't give. These are single points on ωB97X-D3(BJ)'s, so at least one of the two values is poor there.", "ωB97M-V": 0.9, "PBE0-D3(BJ)": 0.99, "r²SCAN-D4": 1.16, "B2GP-PLYP-D3(BJ)": 1.31, "CCSD(T)": 1.28}, {"member": "Ir(C2H4)2", "note": "In B2GP-PLYP-D3(BJ) the vertical affinity is above the adiabatic one, by up to 0.14 eV in electronic energy, which a method's own lowest structures and states couldn't give. These are single points on ωB97X-D3(BJ)'s, so at least one of the two values is poor there.", "ωB97M-V": 0.68, "PBE0-D3(BJ)": 0.79, "r²SCAN-D4": 0.82, "B2GP-PLYP-D3(BJ)": 0.94, "CCSD(T)": 0.97}], "agreement": {"margin": 0.05, "all methods": {"on_each_member's_sign": {"agree": 3, "disagree": 0}, "on_each_pair's_order": {"agree": 3, "disagree": 0}}, "PBE0-D3(BJ) against ωB97M-V": {"on_each_member's_sign": {"agree": 3, "disagree": 0}, "on_each_pair's_order": {"agree": 3, "disagree": 0}, "mean_difference": 0.107, "mean_absolute_difference_as_percent_of_the_mean_size": 17.4, "mean_absolute_difference_in_changes_between_members_as_percent_of_their_mean_size": 4.7}, "r²SCAN-D4 against ωB97M-V": {"on_each_member's_sign": {"agree": 3, "disagree": 0}, "on_each_pair's_order": {"agree": 3, "disagree": 0}, "mean_difference": 0.167, "mean_absolute_difference_as_percent_of_the_mean_size": 27.2, "mean_absolute_difference_in_changes_between_members_as_percent_of_their_mean_size": 25.0}, "B2GP-PLYP-D3(BJ) against ωB97M-V": {"on_each_member's_sign": {"agree": 3, "disagree": 0}, "on_each_pair's_order": {"agree": 3, "disagree": 0}, "mean_difference": 0.383, "mean_absolute_difference_as_percent_of_the_mean_size": 62.5, "mean_absolute_difference_in_changes_between_members_as_percent_of_their_mean_size": 34.4}, "CCSD(T) against ωB97M-V": {"on_each_member's_sign": {"agree": 3, "disagree": 0}, "on_each_pair's_order": {"agree": 3, "disagree": 0}, "mean_difference": 0.247, "mean_absolute_difference_as_percent_of_the_mean_size": 40.2, "mean_absolute_difference_in_changes_between_members_as_percent_of_their_mean_size": 48.4}}}, {"quantity": "the peak of the total cross section for ionisation by electrons, in Å²", "methods_and_checks": ["The binary-encounter-Bethe (BEB) model, on PySCF's Hartree–Fock orbitals with its threshold moved to DFT's ionisation energy, or on G₀W₀'s levels from ωB97X-D3(BJ). Both have core potentials beyond Ne. On 1 measured peak cross section of a transition metal's compound, BEB on Hartree–Fock's levels is off by 0.30 Å² (2.0%), but that is too few to judge."], "members": [{"member": "Co(C2H4)2", "note": "In ωB97M-V, Co(C2H4)2 is a mixture of spins (⟨S²⟩ is 0.93, against 0.75 for a pure doublet), and no energy is corrected for that.", "BEB on Hartree–Fock's levels": 13.8, "BEB on G₀W₀'s levels": 16.4}, {"member": "Rh(C2H4)2", "BEB on Hartree–Fock's levels": 17.4, "BEB on G₀W₀'s levels": 20.4}, {"member": "Ir(C2H4)2", "BEB on Hartree–Fock's levels": 17.2, "BEB on G₀W₀'s levels": 20.2}], "agreement": {"BEB on G₀W₀'s levels against BEB on Hartree–Fock's levels": {"on_each_member's_sign": {"agree": 3, "disagree": 0}, "on_each_pair's_order": {"agree": 3, "disagree": 0}, "mean_difference": 2.87, "mean_absolute_difference_as_percent_of_the_mean_size": 17.8, "mean_absolute_difference_in_changes_between_members_as_percent_of_their_mean_size": 11.1}}}, {"quantity": "the mean static electronic polarisability, in Å³", "methods_and_checks": ["ωB97M-V without its VV10 term, in PySCF, with all electrons in x2c-TZVPPall and diffuse functions. The polarisability is the electronic part alone, from the dipole in small static fields. The check that follows covers only the members that are marked as within it. On 16 measured polarisabilities (of hydrides, halides, three metallocenes and OsO4), ωB97M-V is off by a mean of 0.31 Å³ (3.6%), which passes the limit of 6% that was set beforehand, as do its trends."], "members": [{"member": "Co(C2H4)2", "note": "In ωB97M-V, Co(C2H4)2 is a mixture of spins (⟨S²⟩ is 0.93, against 0.75 for a pure doublet), and no energy is corrected for that.", "ωB97M-V": 13.3}, {"member": "Rh(C2H4)2", "ωB97M-V": 13.2}, {"member": "Ir(C2H4)2", "ωB97M-V": 13.6}]}]}